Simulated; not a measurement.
{"material": "amorphous SiO₂/largely crystalline HfO₂ with an oxide layer of Hg, at 3.6×10¹⁴ cations/cm²", "family": "thinner and thicker dipole layers between amorphous silica and largely crystalline hafnia", "design": {"dopant": "Hg", "codopant": null, "share": 50, "cations": 4}, "added_cations_1e14_per_cm2": {"Hg": 3.63}, "method": "Learned potentials made this structure. NEP89 quenched the two films, and PET-MAD relaxed them, and then, with every mass set to 25 u, melted the middle of the stack at 5000 K, held it at 3200 K for 4.5 ps, cooled it to 1400 K in 9 ps and then to 100 K, and relaxed it. r²SCAN at 500 eV (PAW, Γ point, dipole correction) then relaxed it for up to 12 steps, towards 0.12 eV/Å. Atoms tagged 0 stayed where the potentials put them, and those tagged 2 moved as one body. The undoped stacks' and crystalline oxides' values were calculated beforehand in the DFT code, with the same PAW files. A threshold shift is the vacuum step of a blank, which is the same stack with a layer of HfO₂, less this stack's. The blank's layer has as many cations as this one. What HSE06 adds to the blank is taken from a blank with eight. No cell was tested for whether bonds still join the silica to the hafnia.", "check_against_measurements": "At this dose the method failed its check. With La, Al and Y, mean shifts from the blank were 0.165 V off, where predicting no shift gives 0.166, though the three came out in the measured order. From the stack with no layer, which wasn't the check's zero, they were 0.05 V off. The measured values were interpolated or scaled from other doses, and the other elements and quantities are unchecked at this one. No measured shift was compared for Hg.", "limits": "There is no silicon channel, gate metal or fixed charge, and the layer was put at the interface by hand. The potentials have no explicit long-range electrostatics. PET-MAD's energies favour large dipoles more than r²SCAN's do, so it probably exaggerates differences between layers. The slab's free faces can set its gap. The melt's height is fixed by an assumed volume for each oxide, which the added thickness mostly repeats.", "note": "This is one small glass. Its step scatters from glass to glass by 0.6 to 1.2 V, depending on the layer, so only the mean of many is a prediction. A state's shares are as the DFT code divides it among the atoms, and another division would give other shares.", "zero_of_the_shifts": "The blank only adds HfO₂ to HfO₂, which should shift nothing, yet its vacuum step lies 0.21 ± 0.05 V from that of the stack with no layer, for an unknown cause. So the zero of these shifts is unsure by about that much, and those from the blank were mostly more negative than the measured ones.", "threshold_shift_of_all_cells_V": {"mean": -0.625, "standard_error": 0.087, "cells": 96, "mean_from_the_stack_with_no_layer": -0.365}, "r2SCAN": {"vacuum_step_hafnia_less_silica_eV": -1.57, "slab_gap_eV": 3.623, "highest_filled_state_shares": {"O": 0.88, "Si": 0.03, "Hf": 0.0, "Hg": 0.1}, "lowest_empty_state_shares": {"O": 0.51, "Si": 0.03, "Hf": 0.1, "Hg": 0.37}, "threshold_shift_V": 0.571, "largest_force_left_eV_per_angstrom": 0.198, "dopants": {"Hg": {"effective_coordination_number": 2.09, "oxygen_bond_angstrom": 1.996, "share_of_its_oxygens_on_Si": 0.88, "share_of_its_oxygens_on_Hf": 0.12}}, "Si_O_Si_bridges": 42, "oxygens_on_one_Si": 12, "O_O_bonds": 0}, "structure_from_the_learned_potentials": {"cell_angstrom": [10.5, 10.5, 28.0], "elements": "O O Si O O O O Si Si O O Si O O O Si O O Si Si Si O O Si O O O Si O O Si Si O O O O O Si Si O O O Si Si O O Si O O Si O O O O O O O O O Si O Si Si O O O O Si Si O O Si O Hf O Hf O Hf Hf O O Hf Hf O O O O Hf O O O O O O O Hf O Hf O Hf O Hf O O Hf O O Hf O O O Hf O Hf O O O O O Hf O O O Hf O O O O Hf Hf O Hf Hf Hf O O O Hf O O O O O Hf Hg O Hg O O Hg Hg O", "tags": "01110100010100111001001000001100110001001010111011101010000110101111011111221112112122221122211211111212211122222222111112111212122112122221122211111111", "positions_angstrom": [[2.293, 9.936, 7.251], [8.231, 0.335, 9.521], [3.017, 6.824, 14.313], [3.086, 5.303, 10.938], [10.026, 10.475, 7.456], [6.559, 4.316, 10.061], [7.614, 9.796, 6.148], [3.198, 8.731, 6.657], [0.568, 2.601, 8.724], [5.913, 1.69, 12.958], [9.346, 1.275, 5.36], [5.212, 0.399, 12.232], [1.461, 1.271, 8.732], [9.196, 4.045, 5.491], [6.756, 6.347, 14.504], [6.539, 5.889, 9.824], [3.524, 7.077, 12.769], [6.15, 9.936, 8.303], [1.002, 10.329, 8.151], [5.555, 5.249, 14.395], [3.392, 6.002, 7.533], [3.493, 7.612, 7.81], [4.119, 5.806, 14.952], [0.441, 7.893, 5.857], [5.853, 1.203, 6.342], [0.282, 7.858, 7.498], [1.754, 5.787, 7.6], [6.083, 5.442, 6.799], [9.396, 2.825, 12.561], [5.945, 0.178, 10.802], [0.398, 6.431, 8.309], [9.341, 2.633, 6.28], [5.369, 6.644, 10.738], [3.596, 2.836, 10.504], [2.081, 8.043, 5.585], [0.166, 2.857, 7.182], [4.703, 9.292, 6.175], [3.012, 4.158, 9.773], [6.062, 10.117, 6.687], [10.09, 9.16, 5.276], [3.186, 3.018, 13.17], [6.029, 2.026, 8.802], [0.772, 5.64, 15.696], [9.2, 10.286, 6.051], [0.404, 9.679, 9.544], [1.512, 3.83, 9.265], [9.481, 10.07, 10.281], [9.614, 5.577, 7.713], [1.333, 2.098, 11.646], [2.922, 2.137, 11.846], [9.93, 2.527, 9.89], [6.267, 6.156, 8.242], [5.183, 5.055, 12.777], [4.55, 5.86, 6.332], [3.626, 0.682, 11.948], [10.116, 6.56, 5.345], [7.469, 5.895, 6.026], [5.995, 3.833, 6.803], [8.076, 2.392, 7.26], [6.619, 0.538, 9.39], [9.795, 0.488, 11.567], [9.087, 5.544, 6.136], [10.239, 2.028, 11.442], [3.85, 4.76, 8.503], [8.942, 8.669, 10.814], [8.174, 9.901, 17.106], [7.998, 6.442, 10.211], [9.326, 7.116, 10.816], [6.465, 2.39, 7.285], [6.341, 1.945, 18.659], [0.128, 6.676, 9.872], [4.279, 6.014, 11.776], [6.04, 3.918, 15.162], [8.132, 0.844, 18.536], [4.66, 0.536, 20.715], [8.152, 1.797, 22.294], [4.825, 7.452, 17.096], [1.115, 6.05, 18.617], [2.928, 3.374, 17.518], [6.398, 2.948, 22.723], [10.169, 4.505, 15.498], [6.456, 8.601, 17.524], [9.898, 4.383, 21.192], [1.132, 9.698, 17.135], [4.659, 5.785, 20.71], [9.905, 0.507, 22.668], [1.148, 0.541, 20.71], [4.654, 7.045, 22.291], [1.175, 2.333, 17.057], [10.008, 4.624, 18.846], [9.908, 8.198, 22.721], [8.155, 8.513, 20.908], [4.657, 8.512, 20.902], [6.396, 9.919, 19.068], [8.06, 4.669, 17.152], [4.653, 1.797, 22.294], [4.61, 4.591, 17.307], [4.656, 6.075, 18.611], [4.507, 2.121, 16.829], [6.407, 3.488, 17.223], [2.762, 7.215, 18.491], [1.15, 1.798, 22.293], [9.932, 7.228, 18.948], [1.149, 3.265, 20.901], [1.151, 7.048, 22.288], [1.734, 4.975, 16.877], [0.398, 6.966, 16.61], [9.74, 3.346, 17.169], [6.408, 0.507, 22.666], [4.652, 3.259, 20.899], [2.901, 5.756, 22.653], [9.905, 9.635, 21.194], [8.148, 5.791, 20.711], [2.9, 4.378, 21.189], [8.149, 3.264, 20.903], [1.143, 5.788, 20.708], [2.966, 9.911, 18.978], [2.808, 4.678, 19.116], [6.41, 4.677, 19.041], [9.816, 8.618, 17.467], [6.427, 7.197, 18.985], [2.902, 8.195, 22.719], [4.765, 9.934, 17.029], [4.647, 0.76, 18.572], [2.928, 1.912, 18.889], [6.403, 5.756, 22.667], [9.878, 1.878, 18.726], [6.402, 8.197, 22.724], [3.107, 8.712, 17.124], [6.408, 9.631, 21.197], [8.16, 0.54, 20.712], [1.139, 0.76, 18.543], [8.133, 6.032, 18.605], [6.401, 4.382, 21.194], [8.113, 7.445, 17.104], [9.9, 2.949, 22.721], [2.902, 0.506, 22.661], [8.154, 7.045, 22.295], [2.901, 2.947, 22.719], [2.88, 8.146, 15.215], [9.897, 9.904, 19.058], [1.154, 8.515, 20.897], [9.898, 5.757, 22.663], [2.905, 9.631, 21.194], [6.384, 3.101, 11.602], [1.578, 6.037, 14.359], [4.205, 2.283, 14.744], [9.627, 6.73, 12.352], [8.125, 2.185, 16.893], [9.582, 4.781, 12.599], [6.186, 8.1, 13.811], [5.266, 9.722, 13.296]]}, "structure_after_r2SCAN": {"cell_angstrom": [10.5, 10.5, 28.0], "elements": "O O Si O O O O Si Si O O Si O O O Si O O Si Si Si O O Si O O O Si O O Si Si O O O O O Si Si O O O Si Si O O Si O O Si O O O O O O O O O Si O Si Si O O O O Si Si O O Si O Hf O Hf O Hf Hf O O Hf Hf O O O O Hf O O O O O O O Hf O Hf O Hf O Hf O O Hf O O Hf O O O Hf O Hf O O O O O Hf O O O Hf O O O O Hf Hf O Hf Hf Hf O O O Hf O O O O O Hf Hg O Hg O O Hg Hg O", "tags": "01110100010100111001001000001100110001001010111011101010000110101111011111221112112122221122211211111212211122222222111112111212122112122221122211111111", "positions_angstrom": [[2.293, 9.936, 7.251], [8.241, 0.313, 9.492], [3.281, 7.194, 14.196], [3.062, 5.389, 10.882], [10.026, 10.475, 7.456], [6.603, 4.306, 9.99], [7.614, 9.796, 6.148], [3.198, 8.731, 6.657], [0.568, 2.601, 8.724], [5.947, 1.826, 12.977], [9.346, 1.275, 5.36], [5.321, 0.491, 12.27], [1.461, 1.271, 8.732], [9.196, 4.045, 5.491], [7.094, 6.299, 13.906], [6.592, 5.884, 9.801], [3.66, 7.307, 12.602], [6.15, 9.936, 8.303], [1.002, 10.329, 8.151], [5.735, 5.436, 14.169], [3.392, 6.002, 7.533], [3.493, 7.612, 7.81], [4.508, 6.31, 14.822], [0.441, 7.893, 5.857], [5.853, 1.203, 6.342], [0.282, 7.858, 7.498], [1.754, 5.787, 7.6], [6.083, 5.442, 6.799], [9.502, 2.816, 12.583], [5.998, 0.248, 10.819], [0.398, 6.431, 8.309], [9.341, 2.633, 6.28], [5.428, 6.655, 10.684], [3.601, 2.874, 10.532], [2.081, 8.043, 5.585], [0.166, 2.857, 7.182], [4.703, 9.292, 6.175], [3.002, 4.181, 9.778], [6.062, 10.117, 6.687], [10.09, 9.16, 5.276], [3.063, 3.035, 13.159], [6.029, 2.026, 8.802], [0.967, 6.03, 15.565], [9.2, 10.286, 6.051], [0.404, 9.678, 9.545], [1.506, 3.829, 9.281], [9.473, 10.05, 10.273], [9.614, 5.577, 7.713], [1.367, 1.943, 11.58], [2.933, 2.117, 11.843], [9.935, 2.507, 9.896], [6.267, 6.156, 8.242], [5.055, 5.059, 12.698], [4.55, 5.86, 6.332], [3.719, 0.709, 12.029], [10.116, 6.56, 5.345], [7.469, 5.895, 6.026], [5.995, 3.833, 6.803], [8.076, 2.392, 7.26], [6.632, 0.547, 9.379], [9.753, 0.466, 11.572], [9.087, 5.544, 6.136], [10.266, 1.988, 11.437], [3.85, 4.76, 8.503], [8.942, 8.644, 10.81], [8.353, 10.333, 16.98], [8.052, 6.398, 10.224], [9.37, 7.097, 10.823], [6.465, 2.39, 7.285], [6.515, 2.383, 18.528], [0.163, 6.676, 9.872], [4.274, 6.103, 11.686], [6.144, 4.16, 15.054], [8.313, 1.278, 18.399], [4.836, 0.998, 20.576], [8.328, 2.26, 22.154], [5.009, 7.886, 16.967], [1.288, 6.5, 18.482], [3.097, 3.795, 17.434], [6.574, 3.411, 22.583], [10.368, 4.889, 15.343], [6.63, 9.045, 17.393], [10.075, 4.845, 21.052], [1.317, 10.114, 16.984], [4.836, 6.248, 20.57], [10.082, 0.969, 22.529], [1.325, 1.003, 20.571], [4.83, 7.507, 22.152], [1.364, 2.735, 16.942], [10.175, 5.076, 18.715], [10.084, 8.66, 22.582], [8.332, 8.976, 20.768], [4.833, 8.974, 20.763], [6.568, 10.368, 18.932], [8.234, 5.094, 17.005], [4.829, 2.26, 22.155], [4.779, 5.012, 17.182], [4.834, 6.511, 18.468], [4.66, 2.528, 16.748], [6.584, 3.897, 17.098], [2.929, 7.654, 18.323], [1.326, 2.26, 22.153], [10.106, 7.683, 18.784], [1.325, 3.727, 20.762], [1.328, 7.511, 22.148], [1.878, 5.371, 16.787], [0.561, 7.368, 16.439], [9.922, 3.773, 17.058], [6.585, 0.969, 22.526], [4.828, 3.722, 20.76], [3.078, 6.218, 22.514], [10.081, 10.097, 21.055], [8.324, 6.253, 20.571], [3.077, 4.841, 21.049], [8.326, 3.726, 20.764], [1.32, 6.251, 20.568], [3.137, 10.35, 18.831], [2.987, 5.138, 18.989], [6.589, 5.13, 18.897], [9.993, 9.052, 17.297], [6.613, 7.645, 18.844], [3.079, 8.658, 22.58], [4.933, 10.371, 16.891], [4.816, 1.19, 18.447], [3.096, 2.355, 18.811], [6.579, 6.218, 22.528], [10.057, 2.325, 18.605], [6.579, 8.659, 22.585], [3.29, 9.141, 16.96], [6.584, 10.093, 21.057], [8.336, 1.002, 20.573], [1.318, 1.182, 18.404], [8.308, 6.473, 18.451], [6.577, 4.844, 21.054], [8.273, 7.87, 16.934], [10.076, 3.412, 22.582], [3.079, 0.968, 22.522], [8.33, 7.508, 22.156], [3.078, 3.409, 22.58], [3.093, 8.536, 15.055], [10.081, 10.348, 18.904], [1.331, 8.977, 20.758], [10.075, 6.219, 22.524], [3.082, 10.093, 21.055], [6.429, 3.157, 11.561], [1.883, 6.342, 14.284], [4.21, 2.549, 14.716], [9.702, 6.739, 12.355], [8.317, 2.612, 16.771], [9.659, 4.783, 12.631], [6.553, 8.132, 13.41], [5.585, 9.817, 13.314]]}, "run_times": ["melt and quench of 2 cells with the learned potential PET-MAD, 64 runs (152 atoms): 1,968 to 5,319 s each on 4 vCPUs (AMD EPYC, Intel Xeon).", "r²SCAN relaxation, 122 runs (152 atoms): 125 to 1,780 s each on 16 vCPUs (AMD EPYC, Intel Xeon).", "HSE06 single point, 4 runs (152 atoms): 335 to 426 s each on 16 vCPUs (AMD EPYC)."]}